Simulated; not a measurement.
{"formula": "Na2CeHfSe4", "space_group": "P2/m", "property": "altermagnetism and spin splitting", "method": {"name": "r²SCAN+rVV10", "program": "dft", "known_error": "Its classing of a given order agreed with a second analysis for all 137 antiferromagnets in our tests, so it is as sure as the calculated order and structure."}, "notes": ["These values belong to the calculated collinear order, which may well not be the real one, and another order would have others.", "The values leave out spin–orbit coupling.", "The remaining notes are on the crystal's structure and ground state.", "r²SCAN leaves the 4f electron of trivalent Ce at the Fermi level, which can make an insulator a metal. A partly filled 4f shell has several states in r²SCAN, and a calculation can end in one that is up to 0.1 eV per atom above the lowest.", "r²SCAN+rVV10 can give a metal moments that are too large, or that the real one lacks, and can choose the wrong order."], "caution": "The crystal's structure or ground state is in some doubt; see the notes after the results.", "values": {"is_altermagnet": false, "largest_spin_moment_within_a_sphere_μB": 1.03}, "structure": {"cell": {"a": 7.059, "b": 4.002, "c": 7.297, "beta": 108.15}, "sites": [["Na", "1a", 0, 0, 0], ["Na", "1e", 0.5, 0.5, 0], ["Ce", "1f", 0, 0.5, 0.5], ["Hf", "1g", 0.5, 0, 0.5], ["Se", "2m", 0.2711, 0, 0.7392], ["Se", "2n", 0.2782, 0.5, 0.273]], "relaxed_in": "r²SCAN+rVV10", "starting_structure": "a calculated one from the Alexandria database"}, "ground_state": {"method": "r²SCAN+rVV10", "program": "dft", "energy_above_hull_meV_per_atom": 69, "magnetic_order": "antiferromagnetic", "kind_of_order_is_decided_in_this_method": false}, "notes_on_the_results": {"notes": ["In the calculated order, spins are parallel out to 7.06 Å, and opposed in all of the Ce–Ce pairs at 7.30 Å and in none at 8.00 Å. The real crystal's pattern can be another.", "It isn't an altermagnet, since a translation takes one spin's atoms to the other's, which makes the two spins' bands the same at every k-point. None of the orders that were searched is one.", "The remaining notes are on the crystal's structure and ground state.", "The magnetic order is undecided, since the lowest states are too close to rank with confidence."]}}